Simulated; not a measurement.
{"subject": "Segregation of P in place of Si to the (111) twin boundary of NiSi (MnP type)", "series": ["Guests in place of Si at the (111) twin boundary of NiSi (MnP type), in which the guest changes", "P in place of Si at the grain boundaries of NiSi (MnP type), in which the boundary changes"], "method": "Plane-wave PAW r²SCAN, at a cutoff of 480 eV, with no spin–orbit coupling, zero-point energy or entropy. The periodic cell has 240 sites and one guest for every 1.14 nm² of the boundary, 10.1 Å from its images. Its size is fixed, and its second boundary, whose atoms are held, is 12.7 Å away. The learned potential PET-MAD proposed forms at the boundary from 36 starts. r²SCAN relaxed 5 of those forms, mostly the likeliest to be lowest. The perfect crystal, in a cell of 96 sites, was searched likewise. Throughout, the perfect crystal included, the guest replaces one Si atom. It may prefer another sort of site, which isn't compared here. A guest beside a vacancy wasn't tried, and a large one may lie lower there. Relaxations ran to 0.015 eV/Å, looser than the program's default, on 4 k-points with a Gaussian smearing of 0.25 eV. Each energy is a single point on 21 k-points, at a smearing of 0.15 eV, with a search for lower electronic states, extrapolated to no smearing. In those the program solves a few k-points and interpolates to the rest, which isn't its default, and the search's trials take a coarser mesh. The other cells' meshes are about as dense. The other methods are such single points on r²SCAN's lowest structures, scaled to their own volume of NiSi: PBEsol (360 eV, lengths × 0.9978) and RPBE (360 eV, lengths × 1.0162). Neighbours are an element's atoms up to 1.25 times as far as its nearest. A Bader charge is left out where the program warned that the basins are ill-defined. A segregation energy is a form's energy less that of the guest's lowest form in the perfect crystal, so a negative one means that the boundary binds it. Whether the guest would dissolve or precipitate isn't tested.", "known_errors": "In our tests on 6 cases in conducting compounds, twice the area moved the lowest segregation energy by 0.03 eV on average (3% of the mean size, and at most 0.05 eV), and the change in the work of separation by 0.02 eV on average (2% of the mean size, and at most 0.03 eV). Harder searches on other potentials found a form over 0.05 eV lower, in the bulk or at the boundary, in 1 of 20 random cases, and on the faces in 1 of 20. The wider cells were of NiAl, RuAl and TiN, the searches were in those, ZrN and TaN, and neither had a silicide or an antisite.", "lab_check": "Too few measurements could be compared to pass or fail our segregation energies in conducting compounds. Against the only one, a loosely measured free energy in NiAl, r²SCAN bound the guest too strongly, by 438% of the measured size.", "clean_boundary": {"method": "r²SCAN", "crystal": "MnP type", "disorientation_deg": 83.43, "energy_J_m2": 0.748, "excess_volume_A": 0.21, "work_of_separation_J_m2": 3.09, "roomiest_hole_radius_A": 2.15, "roomiest_hole_radius_in_the_bulk_A": 1.93, "repeat_in_coincidence_cells": 1, "found_by": "A search of 1,863 trials on interatomic potentials, ranked by the learned PET-MAD, varied the grains' slide, the boundary's number of atoms and its repeat, at the crystal's composition. r²SCAN relaxed the lowest candidates, and this is the lowest of those that ended soundly, or the simplest that ties with it."}, "in_the_perfect_crystal": [{"form": "in place of Si", "r²SCAN": {"site_without_the_guest": {"neighbours": "6 Ni at a mean 2.34 Å and 4 Si at a mean 2.91 Å", "Voronoi_volume_A3": 12.3}, "guest_to_neighbours_A": {"Ni": [2.2, 2.27, 2.27, 2.31, 2.36, 2.37], "Si": [2.67, 2.67, 3.19, 3.23, 3.31, 3.31]}, "guest_Voronoi_volume_A3": 12.0, "largest_move_of_the_host_A": 0.07, "guest_Bader_charge_e": -0.34}}], "at_the_boundary": [{"form": "in place of Si, 1.1 Å from the plane", "such_places_per_nm2": 5.25, "r²SCAN": {"site_without_the_guest": {"neighbours": "5 Ni at a mean 2.35 Å and 2 Si at a mean 2.41 Å", "Voronoi_volume_A3": 12.8}, "guest_to_neighbours_A": {"Ni": [2.2, 2.26, 2.27, 2.29, 2.6], "Si": [2.2, 2.58]}, "guest_Voronoi_volume_A3": 12.4, "largest_move_of_the_host_A": 0.07, "guest_Bader_charge_e": -0.8, "segregation_energy_eV": -0.41}}, {"form": "in place of Si, 1.6 Å from the plane", "such_places_per_nm2": 5.25, "r²SCAN": {"site_without_the_guest": {"neighbours": "6 Ni at a mean 2.35 Å and 3 Si at a mean 2.80 Å", "Voronoi_volume_A3": 12.5}, "guest_to_neighbours_A": {"Ni": [2.27, 2.27, 2.29, 2.32, 2.33, 2.38], "Si": [2.59, 2.72, 3.22]}, "guest_Voronoi_volume_A3": 12.1, "largest_move_of_the_host_A": 0.07, "segregation_energy_eV": -0.24}}, {"form": "in place of Si, 1.3 Å from the plane (the roomiest site)", "such_places_per_nm2": 5.25, "r²SCAN": {"site_without_the_guest": {"neighbours": "5 Ni at a mean 2.31 Å and 6 Si at a mean 2.95 Å", "Voronoi_volume_A3": 13.1}, "guest_to_neighbours_A": {"Ni": [2.19, 2.23, 2.24, 2.32, 2.33], "Si": [2.62, 2.69, 2.73, 3.22, 3.28]}, "guest_Voronoi_volume_A3": 12.7, "largest_move_of_the_host_A": 0.08, "guest_Bader_charge_e": -0.34, "segregation_energy_eV": -0.17}}, {"form": "in place of Si, 1.3 Å from the plane", "such_places_per_nm2": 5.25, "r²SCAN": {"site_without_the_guest": {"neighbours": "6 Ni at a mean 2.35 Å and 3 Si at a mean 2.79 Å", "Voronoi_volume_A3": 12.5}, "guest_to_neighbours_A": {"Ni": [2.24, 2.27, 2.28, 2.28, 2.29, 2.45], "Si": [2.63, 2.7, 3.22, 3.29]}, "guest_Voronoi_volume_A3": 12.2, "largest_move_of_the_host_A": 0.09, "guest_Bader_charge_e": -0.33, "segregation_energy_eV": -0.1}}, {"form": "in place of Si, 3.5 Å from the plane (the tightest site)", "such_places_per_nm2": 5.25, "r²SCAN": {"site_without_the_guest": {"neighbours": "6 Ni at a mean 2.32 Å and 6 Si at a mean 3.04 Å", "Voronoi_volume_A3": 12.1}, "guest_to_neighbours_A": {"Ni": [2.19, 2.19, 2.25, 2.28, 2.34, 2.41], "Si": [2.64, 2.72, 3.21, 3.21, 3.27, 3.3]}, "guest_Voronoi_volume_A3": 11.7, "largest_move_of_the_host_A": 0.09, "guest_Bader_charge_e": -0.31, "segregation_energy_eV": -0.09}}], "lowest_form": {"segregation_energy_eV": {"r²SCAN": -0.41, "PBEsol": -0.38, "RPBE": -0.35}, "agreement": "The methods agree on the sign. In r²SCAN, PBEsol and RPBE the boundary binds the guest. They span 0.06 eV, or 15% of the largest."}, "cohesion": {"method": "The cell is parted at the weakest cut that was found for the clean boundary (others may be as weak) by 13 Å of vacuum, with a dipole correction, and relaxed. The change in the work of separation is the guest's energy on the faces less that in its lowest form at the boundary (Rice and Wang's measure), so a positive one strengthens it and a negative one embrittles it. This is ideal brittle parting, with no plasticity, and it matters only as far as the guest gathers there. r²SCAN relaxed 6 of the potential's forms on the faces.", "lab_check": "Too few measurements could be compared to pass or fail our changes to cohesion in conducting compounds. r²SCAN had the right sign for 0 of 2 guests that mechanical tests find to strengthen NiAl's boundaries, or for 2 of 2 with the guest left where the cut finds it. No other compound was checked.", "with_the_guest_in_its_lowest_form_on_or_just_under_either_face": {"form": "in place of Si, in the outermost plane of a face that ends in Ni and Si", "r²SCAN": {"site_without_the_guest": {"neighbours": "4 Ni at a mean 2.30 Å and 1 Si at a mean 2.45 Å"}, "guest_to_neighbours_A": {"Ni": [2.22, 2.27, 2.35, 2.4], "Si": [2.45]}, "largest_move_of_the_host_A": 0.08, "guest_Bader_charge_e": -0.36, "change_in_work_function_eV": 0.06}, "at_this_coverage": {"r²SCAN": {"J_m2": -0.05, "percent_of_the_clean_work": -1.8}}}, "with_the_guest_left_where_that_cut_finds_it": "the same form"}, "structure": {"about": "The lowest form at the boundary, relaxed in r²SCAN, in Å, from the guest outwards. The boundary is normal to z.", "cell": [[10.385, 6.233, 0.0], [-7.94, 6.233, 0.0], [0.0, 0.0, 25.423]], "atoms": "P 0.00 0.00 0.00; Ni -1.45 0.95 -1.35; Si 0.03 -0.03 2.20; Ni -0.50 -1.54 -1.58; Ni 0.67 2.13 -0.43; Ni 1.68 -1.55 -0.16; Si 2.44 0.62 -0.55; Ni -2.33 -0.36 1.11; Si -2.19 -2.31 -0.18; Si 1.79 -1.23 -2.39; Si 0.26 1.73 -2.72; Si 0.28 -3.32 -0.22; Si -1.57 2.95 -0.23; Ni 1.73 -1.59 2.42; Ni 0.68 2.15 2.66; Si -1.88 -0.57 -3.13; Si 2.42 0.61 2.76; Ni 2.87 2.18 1.11; Si -3.71 0.62 -0.55; Ni 0.37 -0.28 -3.87; Ni 2.49 0.95 -2.88; Si -2.17 -2.29 2.40; Ni -1.47 0.94 3.57; Ni 3.80 -0.35 1.11; Ni -3.25 2.19 1.10; Si -1.55 2.93 2.43; Si 0.29 -3.31 2.44; Ni -0.50 -1.56 3.83; Si -2.19 2.69 -2.77; Ni -1.41 -4.07 1.11; Si -0.37 -3.50 -2.77; Si 2.11 3.94 -0.19; Si 3.91 -2.27 -0.20; Ni -2.62 -2.72 -2.55; Ni 1.65 3.50 -2.56; Ni -0.10 4.64 -0.20; Si -3.70 0.61 2.76; Ni -4.39 -1.58 -0.19; Ni -3.61 0.95 -2.89; Ni 4.65 0.95 -1.39; Si 2.12 3.95 2.41; Si -4.33 -1.20 -2.40; Si 1.78 -1.22 4.62; Ni 3.50 -2.74 -2.59; Si 3.95 -2.28 2.41; Ni 1.35 -2.77 -4.14; Si 0.26 1.72 4.91; Ni -0.10 4.64 2.41; Ni -4.38 -1.59 2.41; Si 4.21 -0.57 -3.15; Ni -0.48 3.46 -4.14; Si 4.56 2.93 -0.23; Ni 0.36 -5.28 -1.39; Ni -3.61 -4.09 -0.45; Si -0.37 1.47 -5.29; Si 3.90 2.70 -2.78; Si -0.06 5.03 -2.40; Si 2.09 0.46 -5.20; Si -1.89 -0.57 5.34; Ni -1.76 -0.30 -5.42; Ni 2.49 0.95 5.10; Ni -5.44 2.17 -0.45; Si -0.05 -1.82 -5.64; Ni 4.64 0.95 3.60; Si 4.56 2.93 2.44; Si -1.86 -5.62 -0.55; Si -2.50 -2.47 -4.84; Ni 5.60 -1.56 -1.65; Ni -3.60 -4.08 2.66; Si -2.20 2.69 4.99; Ni -2.62 -2.73 4.77; Ni 0.36 -0.28 6.09; Si 6.11 -0.05 -0.02; Si -0.37 -3.52 4.99; Si -6.12 -0.04 -0.02; Ni -2.63 2.23 -5.06; Ni 1.66 3.50 4.78; Ni -1.78 -5.27 -2.89; Ni -3.61 0.95 5.11; Si 1.77 3.76 -4.85; Ni -5.43 2.15 2.66; Si -4.33 -1.21 4.61; Ni -0.79 -3.99 -5.06; Si 6.11 -0.05 2.24; Si -6.11 -0.05 2.24; Ni 3.49 -2.74 4.78; Ni 3.48 2.23 -5.07; Si 3.61 -2.47 -4.86; Si -1.87 -5.63 2.77; Si -4.02 0.47 -5.21; Si -5.84 1.72 -2.71; Si -0.06 5.02 4.61; Si 4.22 -0.57 5.36; Ni -4.76 -2.77 -4.13; Si 3.91 2.70 5.00; Ni 2.20 -1.52 -6.37; Ni -5.75 -0.28 -3.88; Ni 4.34 -0.30 -5.43; Ni -6.61 -1.56 -1.65; Ni 5.61 -1.57 3.86; Ni 1.35 -2.78 6.35; Ni 1.36 2.21 -6.61; Si 6.38 1.72 -2.71; Ni -0.49 3.46 6.34; Ni 6.47 -0.28 -3.88; Ni -1.78 -5.28 5.11; Ni -3.91 -1.52 -6.36; Si -0.37 1.47 7.50; Ni -0.78 0.98 -7.60; Si 2.09 0.46 7.42; Ni -6.61 -1.56 3.87; Si -5.84 1.72 4.92; Ni -1.76 -0.30 7.64; Si -2.50 -2.47 7.06; Ni 0.37 4.71 -6.36; Si 1.46 0.22 -7.80; Si 5.74 1.47 -5.29; Ni -2.63 2.23 7.28; Si -2.19 -0.77 -7.71; Si -0.06 -1.83 7.86; Ni 0.06 -1.57 -7.93; Si -2.50 2.50 -7.35; Si 1.77 3.76 7.06; Si 6.37 1.72 4.92; Ni -2.92 -4.01 -6.61; Si -0.67 -3.73 -7.35; Si 3.61 -2.47 7.07; Ni -0.79 -4.00 7.28; Ni 3.48 2.23 7.28; Ni -5.74 -0.28 6.10; Ni -4.76 -2.78 6.35; Ni -4.75 2.21 -6.62; Ni -7.58 0.95 3.60; Si -4.02 0.47 7.42; Si 6.05 -1.83 -5.65; Si -6.48 1.47 -5.29; Ni -8.41 -0.36 1.11; Si -6.17 -1.83 -5.65; Si 3.61 2.50 -7.36; Si -8.00 -0.57 -3.14; Si -0.05 3.14 -8.10; Si 3.92 -0.77 -7.72; Ni 4.34 -0.30 7.64; Si 1.77 -3.09 -8.10; Ni 6.47 -0.28 6.10; Ni 2.20 -1.53 8.58; Si -4.65 0.21 -7.80; Ni 1.35 2.21 8.83; Ni 5.33 0.98 -7.60; Ni -2.06 -2.74 -8.85; Ni -3.91 -1.52 8.57; Si 5.74 1.47 7.50; Ni -7.87 -0.30 -5.43; Ni -2.92 0.98 -9.12; Si -8.00 -0.57 5.36; Si 2.09 5.47 -7.72; Si -4.33 -3.09 -8.10; Ni 3.19 0.98 -9.12; Si 8.20 0.47 -5.21; Ni 2.22 3.49 -8.85; Ni 0.37 4.71 8.57; Ni -0.78 0.98 9.81; Si -6.48 1.46 7.50; Si -0.69 1.32 -9.95; Si 6.05 -1.83 7.86; Ni -6.05 -1.57 -7.93; Ni 1.04 -0.22 -10.05; Ni 4.05 -2.74 -8.85; Si 1.46 0.21 10.01; Ni -2.92 -4.02 8.82; Si -6.17 -1.83 7.86; Ni 6.17 -1.57 -7.93; Si -2.19 -0.77 9.93; Si -2.50 2.50 9.57; Ni 0.06 -1.57 10.15; Ni -4.76 2.21 8.83; Si -0.67 -3.73 9.57; Ni -6.88 0.98 -7.60; Si -0.40 -2.02 -10.30; Si 3.61 2.50 9.57; Ni -1.09 -5.25 -9.12; Si 3.92 -0.77 9.93; Si -2.84 -1.00 -10.27; Si -0.06 3.14 10.31; Si 1.72 1.98 -10.47; Ni 1.82 -2.71 -10.30; Si 3.26 -1.00 -10.27; Si 7.56 0.22 -7.79; Ni -0.01 3.52 -10.30; Si 1.77 -3.09 10.32; Ni -7.87 -0.30 7.64; Si -4.65 0.21 10.01; Si 8.20 0.47 7.42; Ni 5.33 0.98 9.82; Ni -5.07 -0.22 -10.05; Si 5.41 1.32 -9.95; Ni -4.29 -2.71 -10.30; Si 2.09 5.47 9.93; Si -4.39 1.98 -10.47; Ni -2.06 -2.74 11.06; Si -2.56 -4.26 -10.47; Si -4.33 -3.09 10.31; Si 1.43 5.23 -10.27; Ni -1.15 -0.25 -11.60; Ni -2.92 0.98 11.33; Ni 2.22 3.49 11.06; Ni 3.19 0.98 11.33; Ni -6.05 -1.57 10.15; Si 5.71 -2.02 -10.30; Ni 6.17 -1.57 10.15; Ni -2.09 2.28 -11.60; Ni -6.88 0.98 9.82; Ni 4.05 -2.74 11.06; Si -6.80 1.32 -9.95; Si -0.69 1.32 12.16; Ni -0.26 -3.95 -11.60; Ni 1.04 -0.22 12.27; Ni 7.15 -0.22 -10.05; Si -6.51 -2.02 -10.30; Ni 4.02 2.28 -11.60; Ni -1.09 -5.25 11.33; Si 7.56 0.22 10.01; Ni 4.95 -0.25 -11.60; Si -0.40 -2.02 12.52; Si -2.84 -1.00 12.49; Ni 1.82 -2.71 12.52; Si 3.26 -1.00 12.49; Si 1.72 1.98 12.69; Ni -0.01 3.52 12.52; Ni -5.07 -0.22 12.27; Si 5.41 1.32 12.16; Ni -4.29 -2.71 12.52; Si -4.39 1.98 12.69; Si 1.43 5.23 12.49; Si -2.56 -4.26 12.69; Ni -7.26 -0.25 -11.60; Si 5.71 -2.02 12.52; Si -6.80 1.32 12.16; Ni 7.15 -0.22 12.27; Si -6.51 -2.02 12.52"}, "run_times": ["relaxations with the learned potential PET-MAD, which propose the guest's sites, 3 runs (96 to 240 atoms): 39 to 330 s each on 16 vCPUs (AMD EPYC, Intel Xeon).", "r²SCAN relaxation, 2 runs (96 atoms): 98 to 170 s each on 8 vCPUs (AMD EPYC).", "r²SCAN single point, with a search for lower electronic states, in the DFT code, 2 runs (96 atoms): 336 to 446 s each on 8 vCPUs (AMD EPYC).", "PBEsol stresses of the perfect crystal, for its lattice, in the DFT code (8 atoms): 54 s on 16 vCPUs (AMD EPYC).", "PBEsol single point, with a search for lower electronic states, in the DFT code, 2 runs (96 atoms): 165 to 183 s each on 8 vCPUs (AMD EPYC).", "RPBE stresses of the perfect crystal, for its lattice, in the DFT code (8 atoms): 49 s on 16 vCPUs (AMD EPYC).", "RPBE single point, with a search for lower electronic states, in the DFT code, 2 runs (96 atoms): 156 to 180 s each on 8 vCPUs (AMD EPYC).", "r²SCAN relaxation, 2 runs (240 atoms): 13 to 20 s each on one H200.", "r²SCAN relaxation, 12 runs (240 atoms): 170 to 955 s each on 16 vCPUs (AMD EPYC, AMD EPYC 9755, Intel Xeon).", "r²SCAN single point, with a search for lower electronic states, in the DFT code, 3 runs (240 atoms): 59 to 120 s each on one H100.", "r²SCAN single point, with a search for lower electronic states, in the DFT code, 5 runs (240 atoms): 772 to 2,614 s each on 32 vCPUs (AMD EPYC 9755, Intel Xeon).", "PBEsol single point, with a search for lower electronic states, in the DFT code (240 atoms): 697 s on 16 vCPUs (AMD EPYC).", "PBEsol single point, with a search for lower electronic states, in the DFT code, 2 runs (240 atoms): 35 to 40 s each on one H200.", "RPBE single point, with a search for lower electronic states, in the DFT code (240 atoms): 1,810 s on 16 vCPUs (Intel Xeon).", "RPBE single point, with a search for lower electronic states, in the DFT code, 2 runs (240 atoms): 29 to 43 s each on one H200.", "r²SCAN relaxation (240 atoms): 28 s on one H100.", "r²SCAN single point, with a search for lower electronic states, in the DFT code (240 atoms): 107 s on one H200.", "PBEsol single point, with a search for lower electronic states, in the DFT code (240 atoms): 46 s on one H100.", "RPBE single point, with a search for lower electronic states, in the DFT code (240 atoms): 56 s on one H100."]}